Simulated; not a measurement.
{"formula": "CsNaTcBr6", "space_group": "P-31c", "property": "band gap", "method": {"name": "HSE06, without phonons or spin–orbit coupling", "program": "dft", "known_error": "In our one test on a magnet of a 4d or 5d metal HSE06's gap was about 2 eV wider than the measured one, and in 44 magnetic insulators of 3d metals it missed by 0.7 eV on average."}, "notes": ["Whether the gap is direct is judged in the zone of the magnetic cell, which is twice as large as the crystal's primitive cell and folds its bands.", "Excitations within a partly filled d shell can absorb light far below this gap.", "The remaining notes are on the crystal's structure and ground state.", "r²SCAN+rVV10 can choose the wrong magnetic order, or give one to a crystal that really has none."], "structure": {"cell": {"a": 7.093, "c": 15.638}, "sites": [["Cs", "2b", 0, 0, 0], ["Na", "2c", "1/3", "2/3", 0.25], ["Tc", "2d", "2/3", "1/3", 0.25], ["Br", "12i", 0.0398, 0.3832, 0.6558]], "relaxed_in": "r²SCAN+rVV10", "starting_structure": "a calculated one from the Alexandria database"}, "values": {"band_gap_eV": 3.0, "gap_type": "direct", "least_direct_gap_eV": 3.0}, "ground_state": {"method": "r²SCAN+rVV10", "program": "dft", "energy_above_hull_meV_per_atom": 77, "band_gap_eV": 2.03, "magnetic_order": "antiferromagnetic"}, "run_times": {"this_property": ["HSE06 single point with band energies (36 atoms, 4 k-points, bands at 6 k-points, spin-polarised): 3.1 min on 32 vCPUs (Intel Xeon)."]}}